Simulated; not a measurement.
{"formula": "MgIn2VF6", "space_group": "Fm-3m", "property": "Bader charges", "method": {"name": "r²SCAN+U (U = 1 eV on V), with Bader's analysis of the density", "program": "our DFT code", "known_error": "In our tests on over 100 crystals, our DFT code's and VASP's mean charges of an element differed by 0.01 e in the median, and by about 0.3 e at most, in perchlorates, where our DFT code's match a calculation with all the electrons."}, "notes": ["A Bader charge is not an oxidation state: in a salt it's usually smaller, and in an alloy it also counts how the atoms share the space.", "Our own script averages the atoms' charges, and gives any maximum of the density on a bond between two like atoms of a non-metal or metalloid to those atoms.", "The remaining notes are on the crystal's structure and ground state.", "In our tests on five chlorides and bromides, the gap in r²SCAN with a U was up to 1.5 eV too narrow. We have tested no fluoride, whose gap may be several eV too narrow.", "r²SCAN+U can choose the wrong magnetic order, or give one to a crystal that really has none."], "caution": "The crystal's structure or ground state is in some doubt; see the notes after the results.", "values": {"mean_charges_e": {"Mg": 1.8, "In": 0.94, "V": 1.63, "F": -0.88}, "mean_basin_volumes_Å3": {"Mg": 4.5, "In": 23.0, "V": 10.2, "F": 13.3}}, "structure": {"cell": {"a": 8.254}, "sites": [["Mg", "4a", 0, 0, 0], ["In", "8c", 0.25, 0.25, 0.25], ["V", "4b", 0.5, 0.5, 0.5], ["F", "24e", 0.244, 0, 0]], "relaxed_in": "r²SCAN+U (U = 1 eV on V)", "starting_structure": "a calculated one from the Alexandria database"}, "ground_state": {"method": "r²SCAN+U", "program": "our DFT code", "energy_above_hull_meV_per_atom": 76, "magnetic_order": "ferromagnetic", "kind_of_order_is_decided_in_this_method": false}, "notes_on_the_results": {"notes": ["The remaining notes are on the crystal's structure and ground state.", "The magnetic order is undecided, since the lowest states are too close to rank with confidence.", "The gap depends on the order: in r²SCAN+U and on the same k-points, another state, with opposed spins and no net moment, has a gap that is 0.07 eV wider."]}, "run_times": {"this_property": ["Our DFT code, r²SCAN+U single point with Bader charges (10 atoms, 8×8×8 k-mesh, spin-polarised): 41 s on 4 vCPUs (AMD EPYC)."]}}